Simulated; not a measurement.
{"formula": "Ho4NiGa12", "space_group": "Im-3m", "property": "surface energy and work function", "of": {"face": "(1 1 0)", "terminations": ["half a plane of Ga, with Ho2Ga2 at 1.27 Å beneath it as cut", "half a plane of Ga, with 2 Ga at 0.23 Å and Ho2NiGa2 at 1.72 Å beneath it as cut"]}, "method": {"name": "r²SCAN on a slab", "program": "our DFT code", "known_error": "In our r²SCAN tests, work functions were 0.2 eV too low on average and up to 0.7 (37 faces of 16 crystals), and five elements' mean surface energies within 21% of measurement; compounds' are untested."}, "notes": ["The slab has no spin, so any moment that Ni would take up at the face is left out.", "The surface stress is rough: in our test on one face of a metal, it went from 0.8 to 1.9 N/m with the mesh and the thickness.", "The cut leaves half of one plane on each side, and a face that ends in a whole plane can have very different values.", "The cut breaks 23.6 Ho–Ga (3.00 to 3.01 Å), 19.7 Ga–Ga (2.78 to 3.00 Å) and 2.0 Ni–Ga (2.44 Å) bonds per nm², for the two new faces together.", "The slab's two sides differ, so its energy and stress are their means, and any pair of numbers is in the order of the terminations.", "The slab is bare and stoichiometric. A learned potential (PET-OMat) chose its cut and starting positions, from which r²SCAN relaxed it, with its middle held. A reconstruction may have been missed, and no other thickness was tried.", "The remaining notes are on the crystal's structure and ground state.", "Ho is calculated as trivalent, with its 4f electrons held in the core, so their moment and levels are left out. Its PAW file is pslibrary's, regenerated with an added f projector that was set by agreement with VASP."], "values": {"mean_surface_energy_J_per_m2": 1.24, "work_function_eV": [4.0, 4.17], "mean_tensile_surface_stress_averaged_over_directions_N_per_m": 0.8, "outer_atoms_move_out_from_slab_middle_A": [{"Ga": -0.17}, {"Ga": -0.34}]}, "structure": {"cell": {"a": 8.475}, "sites": [["Ho", "8c", 0.25, 0.25, 0.25], ["Ni", "2a", 0, 0, 0], ["Ga", "12d", 0.25, 0, 0.5], ["Ga", "12e", 0.2878, 0, 0]], "relaxed_in": "r²SCAN", "starting_structure": "a calculated one from the Materials Project", "slab": {"atoms": 68, "thickness_A": 12.0, "surface_cell": {"a": 8.47, "b": 11.99, "gamma": 90.0}}}, "ground_state": {"method": "r²SCAN", "program": "our DFT code", "energy_above_hull_meV_per_atom": 4, "magnetic_order_without_4f_moments": "none"}, "notes_on_the_results": {"notes": ["Another cut of this face gives 1.19 J/m², as the mean of its two sides."]}, "run_times": {"this_property": ["The learned potential PET-OMat, first guess at the structure, which DFT may not use (17 atoms): 8 s on 4 vCPUs (Intel Xeon).", "The learned potential PET-OMat, screening and relaxations of candidate slabs, 3 runs (at most 112 atoms): from 48 s (1 face) to 3.0 min (8 faces) on 16 vCPUs, summing to 4.7 min.", "Our DFT code, r²SCAN relaxation in a fixed cell, 5 runs (cell with vacuum): from 85 s (34 atoms, 25 k-points, 5 steps) to 13 min (102 atoms, 15 k-points, 7 steps) on 16 vCPUs (Intel Xeon), summing to 22 min.", "Our DFT code, r²SCAN single point, 10 runs: from 42 s (17 atoms, 704 k-points) to 14 min (102 atoms, 28 k-points, cell with vacuum) on 16 vCPUs (Intel Xeon), summing to 32 min.", "Together these used 16 vCPU-hours.", "These runs were for 5 cuts of its faces together."]}}